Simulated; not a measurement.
{"formula": "CuC4NH3I", "space_group": "P-1", "property": "relaxed structure and formation energy", "method": {"name": "r²SCAN+rVV10", "program": "dft", "known_error": "On molecular and organic crystals with hydrogen in our tests, none with a Hubbard U, it put 14 formation energies 0.1 eV per atom below their measured enthalpies, and made volumes 5% too small, on average. Its competing phases and elements may have used any of our builds. Put on one zero, their energies agreed within 0.13 meV per atom in nine of ten, but about one magnetic run in fifty ended in another state."}, "notes": ["The values with spin–orbit coupling rest on a further run, with no atom moved. All the others leave it out.", "The hull is built from a list of measured and predicted phases of these elements, in the same method. Most of those were relaxed by a learned potential and then loosely by DFT, which in a few left the potential's cell as it was.", "In our tests the cohesive energies of 22 transition metals missed by 0.4 eV per atom on average, and a compound carries its elements' errors in proportion.", "The formation energy leaves out zero-point energy, which matters with so much hydrogen.", "An organic compound can lie far above the hull and still keep, since its bonds change only over high barriers.", "A label such as C1 counts that element's sites, in the structure's order.", "The formation energy is relative to fcc Cu, graphite, N₂ molecules, H₂ molecules and solid I₂.", "Our list of phases has no other structure of this formula, so none was compared.", "r²SCAN binds monovalent Cu in halides too weakly against divalent Cu and the metal, by 0.3 to 0.5 eV for each Cu atom in our tests against measurement. So it makes the real CuCl, CuBr and CuI unstable, and halides with less Cu too stable.", "r²SCAN+rVV10 puts Cu's and Ag's filled d levels too high, so such a compound's gap is typically 0.6 to 1.1 eV too narrow, and can close."], "structure": {"cell": {"a": 4.227, "b": 7.499, "c": 8.935, "alpha": 112.34, "beta": 94.2, "gamma": 101.77}, "sites": [["Cu", "2i", 0.1807, 0.0901, 0.4297], ["C", "2i", 0.0154, 0.0068, 0.9236], ["C", "2i", 0.2729, 0.1554, 0.9186], ["C", "2i", 0.433, 0.2611, 0.2081], ["C", "2i", 0.479, 0.2835, 0.0617], ["N", "2i", 0.1981, 0.1202, 0.2172], ["H", "2i", 0.3056, 0.164, 0.802], ["H", "2i", 0.3183, 0.5999, 0.9358], ["H", "2i", 0.4005, 0.641, 0.6789], ["I", "2i", 0.2018, 0.7228, 0.3921]], "relaxed_in": "r²SCAN+rVV10", "before_relaxation": {"source": "a calculated one from the Open Quantum Materials Database", "space_group": "P-1", "cell": {"a": 4.273, "b": 7.714, "c": 9.02, "alpha": 113.26, "beta": 93.68, "gamma": 101.54}, "sites": [["Cu", "2i", 0.1902, 0.0874, 0.4302], ["C", "2i", 0.0119, 0.0078, 0.9242], ["C", "2i", 0.2606, 0.1563, 0.9205], ["C", "2i", 0.4258, 0.2581, 0.2083], ["C", "2i", 0.4648, 0.2822, 0.0634], ["N", "2i", 0.1991, 0.117, 0.2164], ["H", "2i", 0.2865, 0.166, 0.8043], ["H", "2i", 0.3383, 0.6016, 0.9338], ["H", "2i", 0.4078, 0.6455, 0.6787], ["I", "2i", 0.2018, 0.7276, 0.3946]]}}, "values": {"formation_energy_eV_per_atom": -0.038, "energy_above_hull_meV_per_atom": 197, "cohesive_energy_eV_per_atom": 4.86, "band_gap_eV": 0.91, "gap_is_direct": false, "least_direct_gap_eV": 0.94, "density_g_per_cm3": 3.36, "volume_Å3_per_atom": 12.64, "magnetic_order": "none", "formation_energy_with_spin_orbit_eV_per_atom": -0.035, "band_gap_with_spin_orbit_eV": 0.86, "least_direct_gap_with_spin_orbit_eV": 0.89, "dimensions_of_bonding": 2, "is_polar": false, "nearest_neighbours_Å": {"C–H": 1.08, "C–N": 1.33, "Cu–N": 2.0, "Cu–I": 2.59}, "neighbours": {"Cu": "1 N at 2.00 Å, 1 Cu at 2.54 Å and 3 I (1 at 2.59, 1 at 2.67 and 1 at 2.74 Å) [CuNI₃, with angles of 96 to 122°]", "C1": "1 N at 1.37 Å and 2 C at 1.41 and 1.42 Å", "C2 and C4": "1 H at 1.08 Å and 2 C at 1.37 to 1.41 Å (C–C–C 119 to 120°)", "C3": "1 H at 1.08 Å, 1 N at 1.33 Å and 1 C at 1.40 Å (N–C–C 124°)", "N": "2 C at 1.33 and 1.37 Å (118° apart) and 1 Cu at 2.00 Å", "H1, H2 and H3": "1 C at 1.08 Å", "I": "3 Cu (1 at 2.59, 1 at 2.67 and 1 at 2.74 Å)"}, "shortest_distances_of_other_pairs_Å": {"Cu–C": 2.9}, "lowest_mixture_of_other_formulas": [{"formula": "NH4I", "space_group": "P4/nmm", "share_of_atoms": 0.45, "formation_energy_eV_per_atom": -0.499, "structure_is_from": "the Materials Project"}, {"formula": "C", "share_of_atoms": 0.4}, {"formula": "Cu", "share_of_atoms": 0.08}, {"formula": "Cu4I5", "space_group": "I-4", "share_of_atoms": 0.045, "formation_energy_eV_per_atom": -0.215, "structure_is_from": "OQMD"}, {"formula": "N2", "space_group": "P4_2/mnm", "share_of_atoms": 0.025, "formation_energy_eV_per_atom": -0.047, "structure_is_from": "the Materials Project"}], "energy_above_that_mixture_meV_per_atom": 197}, "measured": ["Measured: band gap 2.28 eV (powder, diffuse reflectance).", "Measured: optical gap 2.28 eV (powder, diffuse reflectance)."], "notes_on_the_results": {"notes": ["DFT reaches this structure both by itself and after a learned potential has taken the relaxation's first steps. No distortion of lower symmetry was looked for, except any that an order of spins or orbitals brings, so the crystal may be unstable against one.", "Through its 1 N and 3 I, Cu shares edges with 2 Cu, and corners with 2 Cu (Cu–I–Cu 105°). That count leaves out C.", "The strongest bonds, judged by their lengths, form layers, and the shortest contact between those is H–H at 2.81 Å. Between atoms other than H it is C–I at 3.60 Å.", "No lower state came from starting with parallel or opposed spins.", "The band gap is indirect, from the zone-boundary point k = (0, 0, 0.5) to a point near k = (0.06, 0.35, 0.24). The least direct gap lies at the zone-boundary point k = (0, 0, 0.5). Here k is in the reciprocal axes of the conventional cell."]}, "run_times": {"relaxation_and_ground_state": ["The learned potential PET-MAD, first guess at the structure, which DFT may not use (20 atoms): 17 s on 4 vCPUs (AMD EPYC).", "r²SCAN+rVV10 single point, 7 runs (20 atoms): from 6 s (60 k-points, light settings) to 15 s (48 k-points, spin-polarised) on 16 vCPUs (AMD EPYC), summing to 78 s.", "r²SCAN+rVV10 relaxation, 5 runs (20 atoms): from 9 s (84 k-points, 2 steps) to 31 s (84 k-points, 12 steps) on 16 vCPUs (AMD EPYC), summing to 81 s.", "r²SCAN+rVV10 single point with band energies, 3 runs (20 atoms, 96 k-points): from 9 s (bands at 60 k-points) to 19 s (bands at 299 k-points) on 16 vCPUs (AMD EPYC), summing to 37 s.", "r²SCAN+rVV10+SOC single point with band energies (20 atoms, 60 k-points, bands at 15 k-points): 18 s on 16 vCPUs (AMD EPYC).", "Together these used 58 vCPU-minutes."]}}